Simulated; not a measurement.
{"formula": "PbTa3S6", "space_group": "P6_3/mcm", "property": "orbital make-up of the electronic states", "method": {"name": "r²SCAN, with Löwdin's projections of the states", "program": "our DFT code", "known_error": "In our tests on 61 crystals, our DFT code and VASP agreed within 0.05 eV on a centre and 1 point on a share nine times in ten, but another choice of orbitals often changes a share by 10 to 60% of itself, and typically moves a centre by 0.1 eV, or by 0.3 for an early metal's d and 0.7 for a metal's p."}, "notes": ["Our DFT code projects the states on free atoms' orbitals, made orthogonal by Löwdin's method, and our own script averages over energy, so counts and shares are approximate.", "A shell's centre is the mean energy of the middle 80% of its filled states, over all its element's atoms, and its marks are the means around their 10% and 90% points. Its count includes its share of the bonds, so a formally empty shell has one too.", "Energies are from the Fermi level, and states are counted down to −17 eV. A shell may have gaps between its marks, so its centre is a mean and needn't be a level. Weight in a distant band can pull a mark far out, and the centre too.", "Densities of states are of both spins, and are converged to about 5%, except beside narrow peaks and in dips. Those at the Fermi level are averaged over about 0.1 eV, so beside a steep edge they take in its tail.", "The rest of the states lies in shells that aren't named, such as most elements' outer s, or in no orbital, as between the atoms. Most metals' empty p shells aren't projected on, so their neighbours' counts and shares take in part of that weight.", "These states are calculated without spin–orbit coupling, which would split Pb 6p and Ta 5d."], "values": {"filled_shells": {"Pb 6s": {"electrons_per_atom": 1.9, "centre_eV": -8.03, "lower_mark_eV": -10.4, "upper_mark_eV": -3.0}, "Pb 6p": {"electrons_per_atom": 1.4, "centre_eV": null, "lower_mark_eV": null, "upper_mark_eV": -1.3}, "Ta 5d": {"electrons_per_atom": 3.9, "centre_eV": null, "lower_mark_eV": null, "upper_mark_eV": -0.4}, "S 3p": {"electrons_per_atom": 4.5, "centre_eV": -3.93, "lower_mark_eV": -6.1, "upper_mark_eV": -2.2}}, "states_at_the_fermi_level_per_eV_per_atom": 0.26, "mean_states_per_eV_per_atom_in_ranges_from_the_fermi_level": {"−1.5 to 0 eV": 0.34, "−0.3 to 0 eV": 0.35, "0 to 0.3 eV": 0.21, "0 to 1.5 eV": 0.094}, "shares_at_the_fermi_level_percent": {"Ta 5d": 75, "S 3p": 15, "Pb 6p": 4, "the rest": 5}, "states_at_the_fermi_level_per_eV_per_atom_of_its_element": {"Pb 6s": 0.004, "Pb 6p": 0.11, "Ta 5d": 0.66, "S 3p": 0.067}}, "structure": {"cell": {"a": 5.805, "c": 14.949}, "sites": [["Pb", "2b", 0, 0, 0], ["Ta", "2a", 0, 0, 0.25], ["Ta", "4c", "1/3", "2/3", 0.25], ["S", "12k", 0.3361, 0, 0.1466]], "relaxed_in": "r²SCAN", "starting_structure": "a calculated one from the Materials Project"}, "ground_state": {"method": "r²SCAN", "program": "our DFT code", "energy_above_hull_meV_per_atom": 0, "magnetic_order": "none"}, "notes_on_the_results": {"notes": ["Part of Pb 6p lies far down, among the s bands, which pull its lower mark down to −13.8 eV, and can pull its centre too, which comes out at −5.31 eV, so neither is given as a value.", "Part of Ta 5d lies far down, among the s bands, which pull its lower mark down to −9.7 eV, and can pull its centre too, which comes out at −3.25 eV, so neither is given as a value.", "Within 1.5 eV of the Fermi level the density of states, per eV and atom and averaged over about 0.1 eV, is highest (0.79) at −0.55 eV. It stays above half of that from −0.83 to −0.23 eV. Unaveraged, it is under 0.002, as in a gap or a very light band, from about +0.73 to +1.03 eV."]}, "run_times": {"this_property": ["Our DFT code, r²SCAN single point with density of states (20 atoms, 147 k-points, 845-point k-mesh for the density of states): 37 s on 16 vCPUs (AMD EPYC)."]}}